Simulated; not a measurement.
{"formula": "Ba3Ir2Zn7", "space_group": "I4/mmm", "property": "orbital make-up of the electronic states", "method": {"name": "r²SCAN, with Löwdin's projections of the states", "program": "our DFT code", "known_error": "In our tests on 61 crystals, our DFT code and VASP agreed within 0.05 eV on a centre and 1 point on a share nine times in ten, but another choice of orbitals often changes a share by 10 to 60% of itself, and typically moves a centre by 0.1 eV, or by 0.3 for an early metal's d and 0.7 for a metal's p."}, "notes": ["Our DFT code projects the states on free atoms' orbitals, made orthogonal by Löwdin's method, and our own script averages over energy, so counts and shares are approximate.", "A shell's centre is the mean energy of the middle 80% of its filled states, over all its element's atoms, and its marks are the means around their 10% and 90% points. Its count includes its share of the bonds, so a formally empty shell has one too.", "In our tests against measurement (in arXiv:1505.05245 and arXiv:2007.11150), r²SCAN put the d states of Zn and Cd 1.6 to 3.2 eV too high.", "Energies are from the Fermi level, and states are counted down to −12 eV, or −17 for Ba 5p and Zn 3d. A shell may have gaps between its marks, so its centre is a mean and needn't be a level. Weight in a distant band can pull a mark far out, and the centre too.", "Densities of states are of both spins, and are converged to about 5%, except beside narrow peaks and in dips. Those at the Fermi level are averaged over about 0.1 eV, so beside a steep edge they take in its tail.", "The empty d shell of Ba is projected on for the shares, and not for the counts.", "The d shell of Ba is wide enough to take in part of the neighbours' states, so its weight at the Fermi level can be too high.", "These states are calculated without spin–orbit coupling, which would split Ba 5p and Ir 5d."], "caution": "Some of these results are doubtful; see the notes after them.", "values": {"filled_shells": {"Ba 5p": {"electrons_per_atom": 6.0, "centre_eV": -14.28, "lower_mark_eV": -14.4, "upper_mark_eV": -14.1}, "Ir 5d": {"electrons_per_atom": 8.7, "centre_eV": -2.55, "lower_mark_eV": -4.8, "upper_mark_eV": -1.6}, "Zn 3d": {"electrons_per_atom": 10.0, "centre_eV": -7.09, "lower_mark_eV": -7.4, "upper_mark_eV": -6.8}}, "states_at_the_fermi_level_per_eV_per_atom": 0.34, "mean_states_per_eV_per_atom_in_ranges_from_the_fermi_level": {"−1.5 to 0 eV": 0.35, "−0.3 to 0 eV": 0.47, "0 to 0.3 eV": 0.43, "0 to 1.5 eV": 0.51}, "shares_at_the_fermi_level_percent": {"Ba 5d": 45, "Ir 5d": 8, "Zn 3d": 1, "the rest": 45}, "states_at_the_fermi_level_per_eV_per_atom_of_its_element": {"Ba 5d": 0.61, "Ir 5d": 0.17, "Zn 3d": 0.006}}, "structure": {"cell": {"a": 4.889, "c": 26.445}, "sites": [["Ba", "2a", 0, 0, 0], ["Ba", "4e", 0, 0, 0.1817], ["Ir", "4e", 0, 0, 0.4084], ["Zn", "2b", 0, 0, 0.5], ["Zn", "4e", 0, 0, 0.318], ["Zn", "8g", 0, 0.5, 0.0909]], "relaxed_in": "r²SCAN", "starting_structure": "a calculated one from the Alexandria database"}, "ground_state": {"method": "r²SCAN", "program": "our DFT code", "energy_above_hull_meV_per_atom": 47, "magnetic_order": "none"}, "notes_on_the_results": {"notes": ["Within 1.5 eV of the Fermi level the density of states, per eV and atom and averaged over about 0.1 eV, is highest (0.76) at +0.45 eV. Within 1.5 eV of the Fermi level it is lowest (0.20) at −1.35 eV.", "The rest of the states lies in shells that aren't named, such as most elements' outer s, or in no orbital, as between the atoms. At the Fermi level it is so large that the named shells are a poor description. Most metals' empty p shells aren't projected on, so their neighbours' counts and shares take in part of that weight."]}, "run_times": {"this_property": ["Our DFT code, r²SCAN single point with density of states, 2 runs (12 atoms, 8×8×8 k-mesh, 14×14×14 k-mesh for the density of states): 49 s each on 16 vCPUs (AMD EPYC).", "Of these, the runs added for the analysis of the shells (methods run: r²SCAN) used 13 vCPU-minutes.", "Of these, the runs added for the analysis of the Fermi level (methods run: r²SCAN) used 13 vCPU-minutes.", "A calculation may also rest on runs that weren't added for it."]}}